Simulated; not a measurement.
{"fragment": "AlH(CH3)", "formula": "AlCH4", "covered_by": "Rh*, 16 in the cell, or 15.8 a nm²", "face": "RhAl(110)", "about": "Part of a network of reactions for the thermal atomic layer deposition of RhAl on itself. The slab was cut from the crystal at rev-vdW-DF2's lattice (a = 2.990 Å), and is 6.4 Å thick, with its lowest 50% of atoms held and Al and Rh outermost. In rev-vdW-DF2 it had the lowest surface energy of 8 endings of 5 low-index faces that aren't polar, each in its smallest cell, at chemical potentials midway between those of the film's equilibria with its two neighbouring solids. In rev-vdW-DF2's tests of this slab with Cl, CO and an adatom, a finer k-mesh than the energies' moved an energy of adsorption by up to 0.04 eV (2.3%), a wider cell (where the site was the same) by 0.009 eV (0.5%), and more held layers by 0.06 eV (3.7%), where the percentages are of those energies' mean size.", "method": "Plane-wave PAW DFT in our DFT code. rev-vdW-DF2 made the structures and vibrations, from starts that learned potentials proposed, and r²SCAN+rVV10, optB88-vdW and RPBE are single points on those structures. optB88-vdW is close kin to rev-vdW-DF2, so their agreement shows little. RPBE has no dispersion, so it binds large fragments too weakly, to the slab and to each other. A star marks what is adsorbed. Energies are electronic, with no zero-point energy unless they say so. PET-MAD ran with D3 dispersion. The slab is Al32Rh32, with its lowest 32 atoms held, in a cell of 1.01 nm² by 25 Å, with a dipole correction. Its k-mesh is 2×2 shifted for structures and 3×3 for energies, which are extrapolated from a Gaussian smearing of 0.2 eV. Each energy had a search for lower electronic states. rev-vdW-DF2's also tested for a magnet, and the other methods have spin only where it found one. In a bond or a structure the slab's atoms are marked (s) and the layer's (l), and z is from the slab's highest atom under the layer alone. Atoms count as bonded within 1.22 times the sum of their covalent radii plus 0.1 Å, and hollows of different stacking aren't told apart. Wavenumbers are with the slab held still, so by the reduced mass the stretch of a bond to one of its atoms is too low, by up to about half where that atom is much the lighter. The layer is held still too, so the stretch of a heavy atom's bond to one of its light atoms can be several times too low. The layer serves as the surface. Its atoms stay near their places in the lowest arrangement found in which all touch the slab, and none of the slab's moves by over about 1.8 Å. Each energy is taken against that layer alone. Whatever the equation names is added to the whole layer. Whether such a layer would form, or last at a process's temperature, isn't tested here.", "the_layer_alone_in_rev-vdW-DF2": {"copies_by_their_bonds": {"Rh to 1 Al and 2 Rh": 6, "Rh to 2 Al and 1 Rh": 6, "Rh to 2 Al and 2 Rh": 4}, "contacts_of_bonding_length_between_copies": {"Rh–Rh": 44}}, "known_errors": ["Against 9 binding energies of H, O and small molecules on Ru, Rh and Ir, derived from measurements, the mean absolute error was 0.33 eV (29% of the mean size) in rev-vdW-DF2, 0.49 (43%) in r²SCAN+rVV10, 0.33 (29%) in optB88-vdW and 0.29 (25%) in RPBE. In rev-vdW-DF2, all of them were too strong. RPBE's error is mostly that of NH₃ and two alkanes, which it binds too weakly or not at all. In rev-vdW-DF2, 7 differences between them of over 0.2 eV (0.61 on average) were 25% off, and 100% had the right sign. So rev-vdW-DF2 missed our pass mark (0.2 eV and 25%, with differences under 50% off and 85% right in sign). Trends between faces are barely tested. No measured case had a halogen, a precursor or a large ligand, or was on Mo or a compound.", "In all 26 whole reactions that were checked against tabulated enthalpies (of metal halides, carbonyls and RuO₄), all four methods put the way from the gaseous precursor to the film too far uphill, by a mean 1.6 to 1.9 eV a molecule (47% to 57% of the mean size). Their spread doesn't show this error, and how it's shared among the steps is unknown.", "That check is of clean faces. Among spectators only two values were checked, water's binding among O on Ru and CO's barrier to burning among O on Rh (with 0.44 of a layer, against the measured 0.5), and the mean absolute error was 0.18 eV (20% of the mean size) in rev-vdW-DF2, 0.33 (37%) in r²SCAN+rVV10, 0.18 (21%) in optB88-vdW and 0.27 (30%) in RPBE. These are too few for a pass.", "A lower arrangement may exist. A fragment that is no step's reactant has seldom had such a start.", "Of 161 random states and tops on covered faces, a search twice as long from another seed found one lower by over 0.1 eV for 29 (18%), by 1.12 eV at most, and only a higher one for 25. It found one for 1 of the 2 that had none.", "In 14 random cases with no spin in the narrower cells, VASP's r²SCAN+rVV10 gave the saddles' heights over their two ends within 0.008 eV of this program's on average (1.0% of their mean size), and 0.04 eV at worst."], "search": "The learned potential PET-MAD relaxed 40 starts, and then 16 changes to the lowest. Another learned potential relaxed the lowest again, with more starts. DFT relaxed 4 of the proposed structures.", "reaction": "Al(solid) + CH4(g) → AlH(CH3)*", "its_energy_eV": {"covered": {"rev-vdW-DF2": -1.9, "r²SCAN+rVV10": -2.08, "optB88-vdW": -1.98, "RPBE": -1.34, "range": "0.74 eV, 41% of their mean size (0.18 eV without RPBE)", "signs": "agree"}, "clean": {"rev-vdW-DF2": -1.36, "r²SCAN+rVV10": -1.55, "optB88-vdW": -1.4, "RPBE": -0.94}}, "rise_from_the_clean_face_eV": {"rev-vdW-DF2": -0.54, "r²SCAN+rVV10": -0.53, "optB88-vdW": -0.58, "RPBE": -0.39, "range": "0.19 eV, 37% of their mean size (0.05 eV without RPBE)", "signs": "agree"}, "in_rev-vdW-DF2": {"bonded": "Al to 3 Rh; H to 1 Rh", "bonded_on_the_clean_face": "Al to 2 Al and 2 Rh; H to 1 Rh", "bonds_to_the_slab_Å": {"Al1–Rh(l)": [2.42, 2.44, 2.55], "H6–Rh(l)": [1.6]}, "own_bonds_Å": {"Al1–C2": 1.95, "C2–H3": 1.1, "C2–H4": 1.1, "C2–H5": 1.1}, "bader_charge_e": 1.13, "bader_charges_e": {"Al1": 2.01, "C2": -0.73, "H3": 0.02, "H4": 0.02, "H5": 0.02, "H6": -0.2}, "work_function_eV": {"the_layer_alone": 5.35, "with_it": 5.0}, "wavenumbers_cm-1": "43 71 80 136 184 250 258 468 626 645 652 1160 1390 1394 1886 2937 3018 3027", "structure_Å": "Al1 0.00 0.00 3.89; C2 -0.36 0.02 5.81; H3 -0.44 1.06 6.18; H4 -1.30 -0.50 6.04; H5 0.45 -0.48 6.36; H6 1.76 1.13 3.71; Rh(l) 0.00 -1.62 2.07; Rh(l) 1.41 0.91 2.16; Rh(l) -1.23 0.94 1.87"}, "doubts": ["Some of these results are doubtful; see the notes after them."], "notes_on_the_results": {"doubts": ["AlH(CH3)* has a pose 0.28 eV lower in rev-vdW-DF2 that counts as broken, though its Al–H distance is only 2.26 Å, so its energy depends on where a bond is taken to end.", "AlH(CH3)* is 0.29 eV higher in rev-vdW-DF2 in the lowest pose found with no bond past the usual limit.", "In rev-vdW-DF2 1 of 4 starts of AlH(CH3)* didn't stay as they were. The lowest of those became Al(CH3)* + H*, 0.28 eV below the given state, which may be short-lived.", "AlH(CH3)* on the clean face is 0.62 eV higher in rev-vdW-DF2 in the lowest pose found with no bond past the usual limit."]}, "run_times": ["a search for a fragment's layers with the learned potential PET-MAD (88 atoms): 1,387 s on 16 vCPUs (AMD EPYC).", "anneals by molecular dynamics, and relaxations with a learned potential, and not DFT (80 atoms): 131 s on one shared H100.", "relaxations with a learned potential, and not DFT, 2 runs (80 to 86 atoms): 2 to 5 s each on one shared H100.", "rev-vdW-DF2 relaxation of a slab in our DFT code, 9 runs (80 to 86 atoms): 70 to 348 s each on 16 vCPUs (AMD EPYC, Intel Xeon).", "rev-vdW-DF2 single point on a slab in our DFT code, with a search for lower electronic states, 5 runs (80 to 86 atoms): 24 to 343 s each on 16 vCPUs (AMD EPYC, Intel Xeon).", "a search for a fragment's poses with the learned potential PET-MAD (86 atoms): 153 s on 16 vCPUs (AMD EPYC).", "r²SCAN+rVV10 single point on a slab in our DFT code, with a search for lower electronic states, 2 runs (80 to 86 atoms): 124 to 268 s each on 16 vCPUs (Intel Xeon).", "optB88-vdW single point on a slab in our DFT code, with a search for lower electronic states, 2 runs (80 to 86 atoms): 48 to 55 s each on 16 vCPUs (AMD EPYC, Intel Xeon).", "RPBE single point on a slab in our DFT code, with a search for lower electronic states, 2 runs (80 to 86 atoms): 45 to 63 s each on 16 vCPUs (AMD EPYC, Intel Xeon).", "rev-vdW-DF2 force constants of an adsorbate by finite differences in our DFT code (86 atoms): 1,152 s on 16 vCPUs (Intel Xeon)."]}